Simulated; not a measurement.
{"formula": "CuPO4", "space_group": "I-4", "property": "refractive index and optical absorption", "method": {"name": "r²SCAN by independent particles, moved to HSE06's gap, without excitons, local fields, phonons or spin–orbit coupling", "program": "dft"}, "notes": ["The onsets share the error of HSE06's gap. In our one test on a compound with trivalent Cu, Ag or Au, the mixed-valent AgO, HSE06's gap was a few tenths of an eV narrower than the measured one, though it often overstates other metals' gaps between d levels.", "Coordinates of k are in the reciprocal axes of the conventional cell.", "The remaining notes are on the crystal's structure and ground state.", "In our tests on oxides and fluorides of Cu or Ag that is beyond divalent, the gap in r²SCAN was typically 45 to 65% narrower than HSE06's, which may itself be too wide."], "caution": "Some of these results are doubtful; see the notes after them.", "values": {"refractive_index_at_long_wavelengths": 2.41, "electronic_permittivity": 5.82, "refractive_index_at_589_nm": 3.31, "refractive_index_at_589_nm_by_polarisation": {"across c": 3.48, "along c": 2.95}, "birefringence_at_long_wavelengths": 0.487, "birefringence_at_589_nm": 0.525, "abbe_number": null, "onset_of_direct_absorption_at_1_per_μm_eV": 2.27, "onset_above_band_gap_eV": 0.49, "onset_of_direct_absorption_at_10_per_μm_eV": 2.3, "direct_absorption_at_589_nm_per_μm": 0, "efficiency_of_an_ideal_solar_cell_0.5_μm_thick_by_direct_absorption_percent": 12.6}, "structure": {"cell": {"a": 5.513, "c": 4.678}, "sites": [["Cu", "2a", 0, 0, 0], ["P", "2c", 0, 0.5, 0.25], ["O", "8g", 0.1219, 0.3052, 0.0619]], "relaxed_in": "r²SCAN", "starting_structure": "a calculated one from the Materials Project"}, "ground_state": {"method": "r²SCAN", "program": "dft", "energy_above_hull_meV_per_atom": 137, "magnetic_order": "none"}, "notes_on_the_results": {"notes": ["The shift to HSE06's gap, of 1.24 eV, is probably set by d or f levels. It would then be false for the other transitions, and this spectrum far from the real one.", "Every transition is moved up by 1.24 eV, which makes the least direct gap 2.27 eV, as in HSE06. The band gap in HSE06 is 1.78 eV, and without phonons nothing is absorbed between the two.", "The transition across r²SCAN's least direct gap, at a point near k = (0.13, 0.43, 0), is weak: its Kane energy 2|p|²/m is 0.08 eV, as a mean over polarisations (0.02 across c and 0.18 along c). No transition at that point up to 3.0 eV higher has a mean Kane energy of 1 eV. But absorption is strong just above that gap, so the transition across the least direct gap doesn't describe the edge.", "Up to 9 eV, the mean ε₂, smoothed by 0.1 eV, has 6 peaks, of which the lowest in energy and the most prominent are 14 at 2.4 eV, 8.1 at 3.3 eV, 1.1 at 6.7 eV and 1.8 at 7.8 eV.", "The mean index doesn't rise from 656 nm to 486, where it is 2.94 and 1.73, so it has no Abbe number.", "Sunlight (AM1.5G) offers 20.2 mA/cm² above the band gap of 1.78 eV, of which a film 500 nm thick on a mirror, with no reflection at its front, absorbs 9.4 by direct transitions. With only the radiative loss of a perfect absorber with that gap, a film's efficiency would be 12.6%. With so indirect a gap a real film also absorbs with a phonon's help, as silicon does, and could be far more efficient. That is as uncertain as the absorption near the edge.", "The shift exceeds the gap that it corrects, so the strength of the absorption near the edge is uncertain. Local fields, which are strong in a molecule or a molecular ion, would lower the index most along its bonds, and can halve the birefringence.", "If this gap lies between the filled and the empty d levels of Cu, HSE06 may overstate it, since in pyrite it sets such levels over 1 eV farther apart than GW does (Zhang and Jiang, 2021, Front. Chem. 9, 747972). The onsets would then be too high, and the index too low.", "In hindsight, the test on AgO probably shows no error of HSE06's.", "The remaining notes are on the crystal's structure and ground state.", "Another structure of this formula, one built by analogy with a form of AuPO₄, in space group C2/c, lies 64 meV per atom below the crystal."], "on_the_method": {"known_error": "In our test on pyrite, in which so large a shift was set by d levels, this method put the edge of absorption over 1 eV too high."}}, "run_times": {"this_property": ["HSE06 single point with band energies (6 atoms, 192 k-points, bands at 5 k-points): 16 s on 16 vCPUs (AMD EPYC).", "r²SCAN single point with independent-particle optics (6 atoms, 500 k-points, 41 bands, k·p interpolation between the k-points): 26 s on 4 vCPUs (AMD EPYC).", "r²SCAN single point with independent-particle optics (6 atoms, 500 k-points, 1 k-point for the optics, 9 empty bands): 13 s on 4 vCPUs (AMD EPYC).", "Together these used 6.9 vCPU-minutes."]}}